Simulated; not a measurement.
{"subject": "A step of wet etching: the Sn–N bond of SnF₃–NHSn(OH)₃, attacked in water by HF with H₃O⁺, with 3 further water molecules", "context": "The cluster is a free molecule that stands for one site of the oxidised surface of a nitride of Sn, with no lattice to hold it. A metal starts with at most four neighbours here, fewer than it has in many solids, and so may react far more easily than its film. Its levels include its uptake of water, which is taken to be fast, so they aren't like for like with a nonmetal's. It can take up only the case's own few waters, which it shares with any second metal, so it may still have too few. The etchant is met in acidified HF. Clusters and etchants are crossed systematically, so this needn't be a workable etch, and one step's rate isn't a film's etch rate.", "cluster_smiles": "[OH][Sn]([OH])([OH])[NH:2][Sn:1]([F])([F])[F]", "etchant_smiles": "[FH:3].[OH3+]", "numbered_atoms": "1 is the centre, 2 leaves it, and 3 or an atom like it attacks. Protons on N, O, S and halogens are free to move, so the names are of the starting forms.", "total_charge": 1, "method": {"search": "A learned potential (OrbMol-v2), with a correction for the solvent that we fitted to DFT, searched at random for the complexes, intermediates and saddles, with protons passing directly or by way of the other molecules. It kept only paths on which the named etchant breaks the named bond, though a water may bind the centre too, and which leave the cluster's other bonds whole. So an attack by another of the molecules, on another bond or on a capping group may be faster. It also left out structures with a further bridge to a metal, which can be much lower. Most of that search ran on a quicker network that we taught to copy the potential, which then refined the lowest. A second search tried more of the waters on each metal, and other ways of sharing them and their protons, at the minima and saddles of the likelier paths, and a third did so again at those that then seemed to decide the barrier. DFT converged those that seemed clearly lower, and ωB97M-V chose among them. B3LYP-D4 binds each of a metal's ligands about 10 kJ/mol more weakly than ωB97M-V. That, and its liking for H₃O⁺, were then allowed for in choosing those forms, the paths and the side wells. All structures are closed shells, so no path by way of radicals, or of the solid's own electrons and holes, was searched.", "structures_and_vibrations": "B3LYP-D4 in PySCF, in a C-PCM continuum of water with SMD's radii (but at least 2 Å for metals), then converged the lowest candidates, followed each saddle downhill to both its ends by relaxations in short steps, and gave the vibrations, by differences of its forces. Its basis is def2-SVP on H to F, and def2-TZVP on heavier atoms without the main groups' f functions, with diffuse functions on N, chalcogens and halogens. Every structure, vibration and energy here is from DFT or beyond. ", "energies": "Final energies are single points by PySCF, in the def2-TZVPD basis with density fitting, in SMD's continuum of water at 25 °C, with SMD18's radii for Br and I and at least 2 Å for each metal. Elements past Kr have def2's scalar-relativistic core potentials, and there is no other relativity, no spin–orbit coupling and no counterpoise correction. The second continuum is C-PCM, with 1.2 times the van der Waals radii (1.32 Å for H, and at least 2.4 Å for metals) and no surface tensions. The values in a vacuum are on the same structures. There most ions with two or more negative charges don't bind their last electrons, which only the basis holds in. CCSD(T) is a composite estimate of its basis limit in a vacuum, with ωB97M-V's solvation energy added: Hartree–Fock in quadruple zeta, MP2's correlation extrapolated from triple and quadruple zeta (both by PySCF), and Psi4's DLPNO-CCSD(T) less its local MP2 in triple zeta, with its normal cut-offs, but for a tight one on pairs and looser ones on triples. The bases are jun-cc-pV(n+d)Z for H, B to F and Al to Cl, cc-pwCVnZ for the d block, and aug-cc-pwCVnZ less its highest diffuse shell for the heavier p block, with core potentials from Cu on. The d block's outer cores and the heavier p block's d shells are correlated, and other cores are frozen. On 14 small reactions of ours, the local approximation was 0.014 eV (0.6% of their mean size) from canonical CCSD(T) on average, and at most 0.04 eV (3%), and bound every complex a little too weakly.", "charges_and_bond_orders": "Charges, Wiberg's bond orders (both in intrinsic atomic orbitals) and frontier levels are ωB97M-V's in SMD. Atoms are numbered by their lines in that point's own structure, and angles are in degrees.", "free_energies": "A free energy adds to each method's energy the zero-point and thermal terms of a rigid rotor and harmonic oscillator, with Grimme's free-rotor entropy for soft modes, at 1 mol/L. Each state is the lowest arrangement that was found for it, with no symmetry number or entropy of conformers, so values are for one bond. Changes of conformer and of hydrogen bonds, the moves of protons away from an intermediate's centre or within the reactants' and products' complexes, and a metal's uptake of water are all taken to be fast.", "barriers_and_rates": "The barrier is the largest rise in free energy along the path, from the separate reactants, their complex, or any intermediate that is reached before that rise's top. B3LYP-D4, with estimated thermal terms, judges which minima off the path are so reached. But where such a minimum seemed deep enough to raise the barrier, and its way in lay within about 30 kJ/mol of that top, ωB97M-V at 25 °C settles it for all methods. Every method's barrier is along the path that is lowest by ωB97M-V, which needn't be its own lowest. Rates are Eyring's, with no tunnelling or recrossing. The continuum is that of pure water at 25 °C at every temperature, which is a rough stand-in for a hot or concentrated bath, and its own entropy is counted in the energy. Bringing molecules together costs a gas's entropy here, so a barrier from the separate reactants probably grows too fast with temperature, by roughly 15 kJ/mol in 100 K, and these rates give no reliable activation energy."}, "known_errors": "These calculations missed their check against measurements, in every method. On 31 measured rates of molecules in water, ωB97M-V's barriers are 13 kJ/mol (17%) off on average, which is over a hundredfold in rate. It orders 49 of 53 clearly different pairs of molecules' rates rightly, but its differences are about as far off as the measured ones are large. Against 19 etch rates of Si, Ge and their compounds, each taken as one site's barrier, it's 27 kJ/mol (30%) off, and orders only 16 of 21 clear pairs rightly, so it doesn't predict selectivities. Its 22 activation energies are 30 kJ/mol (51%) too low on average. No molecule tested an oxidation, fluoride's attack on Si, or any bond of Si or Ge but Si–O, and nothing tested HfO₂, ZrO₂, a low-k film or any III–V compound but AlN. For metals, ωB97M-V's barriers are 15 kJ/mol (29%) too low on average for eight exchanges on dissolved Al and Ga. Against nine etch rates of metals' oxides they are 44 (54%) too low, and order only 8 of 14 clear pairs rightly. In our own tests, three new searches in place of the one, with an earlier and less thorough way of following them up, moved 102 barriers by 4 kJ/mol (6%) on average, 13 of them by over 10, and by at most 26. Converging and vibrating the structures again in a triple-zeta basis on every atom moved 21 smaller cases' barriers by 1.2 kJ/mol (1.4%) on average, and by at most 4. The forces leave out the grid's response. Adding it, on a finer grid, moved 34 structures' free energies by 0.3 kJ/mol on average (0.4% of a typical barrier), and by at most 3.", "separate_reactants": {"about": "The zero of every level is the cluster alone at 1 mol/L, and the etchant together with its waters at 1 mol/L, each in the continuum. That leaves out the coming together of HF and H₃O⁺ from a dilute bath, whose free energy is +21 kJ/mol by ωB97M-V at 1 mol/L, from three waters round each. Its metal has taken up no more water there, so the other levels include any that it then binds.", "cluster": {"centre": "Sn6", "centre's_charge": 2.15, "centre's_neighbours": [{"atoms": "Sn6–N5", "group": "NH(Sn), which leaves", "length_ang": 1.978, "bond_order": 0.9, "charge": -1.14, "hydrogen_bonds_accepted": 0}, {"atoms": "Sn6–F7", "group": "F", "length_ang": 1.948, "bond_order": 0.57, "charge": -0.62, "hydrogen_bonds_accepted": 0, "angle_from_the_leaving_atom": 121}, {"atoms": "Sn6–F8", "group": "F", "length_ang": 1.943, "bond_order": 0.58, "charge": -0.61, "hydrogen_bonds_accepted": 0, "angle_from_the_leaving_atom": 115}, {"atoms": "Sn6–F9", "group": "F", "length_ang": 1.943, "bond_order": 0.58, "charge": -0.62, "hydrogen_bonds_accepted": 0, "angle_from_the_leaving_atom": 114}], "highest_filled_eV": -10.804, "lowest_empty_eV": -0.863}, "etchant_with_its_waters": {"molecules": "HF + H₃O⁺ + 3 H₂O", "highest_filled_eV": -12.274, "imaginary_modes_counted_as_real_per_cm": ["30i"]}}, "mechanism": "binding first: the metal takes a new group, beside its waters or in place of one, and the bond breaks afterwards", "lowest_path_found": [{"point": "the reactants' complex", "molecules": "Sn₂H₁₃NO₇F₃⁺ + HF", "free_energy_at_25_C_kJ_per_mol": {"ωB97M-V": -183.0, "PBE0-D3(BJ)": -163.2, "r²SCAN-D4": -192.4, "LC-ωPBE-D3(BJ)": -179.6, "ωB97M-V in C-PCM": -190.8}, "energy_without_thermal_terms_by_ωB97M-V_kJ_per_mol": -280.1, "centre": "Sn6", "centre's_charge": 2.08, "centre's_neighbours": [{"atoms": "Sn6–N5", "group": "NH₂(Sn), which leaves", "length_ang": 2.159, "bond_order": 0.51, "charge": -0.95, "hydrogen_bonds_accepted": 0}, {"atoms": "Sn6–F7", "group": "F", "length_ang": 1.99, "bond_order": 0.49, "charge": -0.66, "hydrogen_bonds_accepted": 0, "angle_from_the_leaving_atom": 92}, {"atoms": "Sn6–F8", "group": "F", "length_ang": 1.981, "bond_order": 0.51, "charge": -0.66, "hydrogen_bonds_accepted": 0, "angle_from_the_leaving_atom": 175}, {"atoms": "Sn6–F9", "group": "F", "length_ang": 1.987, "bond_order": 0.49, "charge": -0.66, "hydrogen_bonds_accepted": 0, "angle_from_the_leaving_atom": 91}, {"atoms": "Sn6–O12", "group": "OH₂", "length_ang": 2.158, "bond_order": 0.37, "charge": -0.73, "hydrogen_bonds_accepted": 0, "angle_from_the_leaving_atom": 90}, {"atoms": "Sn6–O13", "group": "OH₂", "length_ang": 2.149, "bond_order": 0.38, "charge": -0.73, "hydrogen_bonds_accepted": 0, "angle_from_the_leaving_atom": 90}]}, {"point": "saddle 1", "what": "Between the two ends of its descents, Sn6–F10 forms, H20 moves from F10 to O3 and H25 moves from O13 to O12.", "unstable_mode_per_cm": "58i", "that_mode_mostly_changes": ["Sn6–F10"], "free_energy_at_25_C_kJ_per_mol": {"ωB97M-V": -134.5, "PBE0-D3(BJ)": -118.7, "r²SCAN-D4": -141.7, "LC-ωPBE-D3(BJ)": -130.5, "ωB97M-V in C-PCM": -136.5}, "energy_without_thermal_terms_by_ωB97M-V_kJ_per_mol": -222.2, "centre": "Sn6", "centre's_charge": 2.11, "centre's_neighbours": [{"atoms": "Sn6–N5", "group": "NH₂(Sn), which leaves", "length_ang": 2.164, "bond_order": 0.52, "charge": -0.94, "hydrogen_bonds_accepted": 0}, {"atoms": "Sn6–F7", "group": "F", "length_ang": 1.988, "bond_order": 0.48, "charge": -0.62, "hydrogen_bonds_accepted": 1, "angle_from_the_leaving_atom": 88}, {"atoms": "Sn6–F8", "group": "F", "length_ang": 1.967, "bond_order": 0.54, "charge": -0.64, "hydrogen_bonds_accepted": 0, "angle_from_the_leaving_atom": 88}, {"atoms": "Sn6–F9", "group": "F", "length_ang": 1.985, "bond_order": 0.52, "charge": -0.65, "hydrogen_bonds_accepted": 0, "angle_from_the_leaving_atom": 173}, {"atoms": "Sn6–F10", "group": "FH", "length_ang": 3.392, "bond_order": 0, "charge": -0.58, "hydrogen_bonds_accepted": 0, "angle_from_the_leaving_atom": 70}, {"atoms": "Sn6–O12", "group": "OH", "length_ang": 1.994, "bond_order": 0.63, "charge": -0.86, "hydrogen_bonds_accepted": 1, "angle_from_the_leaving_atom": 95}], "other_changing_bonds": [{"atoms": "O3–H20", "length_ang": 1.438, "bond_order": 0.24}, {"atoms": "F10–H20", "length_ang": 1.002, "bond_order": 0.57}, {"atoms": "O12–H25", "length_ang": 1.554, "bond_order": 0.16}]}, {"point": "intermediate 1", "what": "an intermediate with the bond whole, and a new group other than water on the metal", "molecules": "Sn₂H₁₂NO₆F₄⁺ + H₂O", "free_energy_at_25_C_kJ_per_mol": {"ωB97M-V": -212.6, "PBE0-D3(BJ)": -187.9, "r²SCAN-D4": -220.0, "LC-ωPBE-D3(BJ)": -205.8, "ωB97M-V in C-PCM": -212.6}, "energy_without_thermal_terms_by_ωB97M-V_kJ_per_mol": -312.7, "centre": "Sn6", "centre's_charge": 2.1, "centre's_neighbours": [{"atoms": "Sn6–N5", "group": "NH₂(Sn), which leaves", "length_ang": 2.175, "bond_order": 0.48, "charge": -0.94, "hydrogen_bonds_accepted": 0}, {"atoms": "Sn6–F7", "group": "F", "length_ang": 1.978, "bond_order": 0.51, "charge": -0.65, "hydrogen_bonds_accepted": 0, "angle_from_the_leaving_atom": 178}, {"atoms": "Sn6–F8", "group": "F", "length_ang": 2.025, "bond_order": 0.43, "charge": -0.64, "hydrogen_bonds_accepted": 1, "angle_from_the_leaving_atom": 86}, {"atoms": "Sn6–F9", "group": "F", "length_ang": 2.013, "bond_order": 0.45, "charge": -0.64, "hydrogen_bonds_accepted": 1, "angle_from_the_leaving_atom": 88}, {"atoms": "Sn6–F10", "group": "F", "length_ang": 1.988, "bond_order": 0.5, "charge": -0.66, "hydrogen_bonds_accepted": 0, "angle_from_the_leaving_atom": 89}, {"atoms": "Sn6–O12", "group": "OH₂", "length_ang": 2.143, "bond_order": 0.39, "charge": -0.73, "hydrogen_bonds_accepted": 0, "angle_from_the_leaving_atom": 96}]}, {"point": "saddle 2", "what": "Between the two ends of its descents, Sn6–N5 breaks and H26 moves from O13 to O1.", "unstable_mode_per_cm": "72i", "that_mode_mostly_changes": ["N5–Sn6"], "free_energy_at_25_C_kJ_per_mol": {"ωB97M-V": -124.6, "PBE0-D3(BJ)": -89.8, "r²SCAN-D4": -129.6, "LC-ωPBE-D3(BJ)": -108.1, "ωB97M-V in C-PCM": -138.6}, "energy_without_thermal_terms_by_ωB97M-V_kJ_per_mol": -213.4, "centre": "Sn6", "centre's_charge": 2.12, "centre's_neighbours": [{"atoms": "Sn6–N5", "group": "NH₂(Sn), which leaves", "length_ang": 3.084, "bond_order": 0.09, "charge": -0.97, "hydrogen_bonds_accepted": 0}, {"atoms": "Sn6–F7", "group": "F", "length_ang": 1.996, "bond_order": 0.48, "charge": -0.67, "hydrogen_bonds_accepted": 0, "angle_from_the_leaving_atom": 137}, {"atoms": "Sn6–F8", "group": "F", "length_ang": 2.013, "bond_order": 0.45, "charge": -0.61, "hydrogen_bonds_accepted": 1, "angle_from_the_leaving_atom": 64}, {"atoms": "Sn6–F9", "group": "F", "length_ang": 1.97, "bond_order": 0.52, "charge": -0.65, "hydrogen_bonds_accepted": 0, "angle_from_the_leaving_atom": 68}, {"atoms": "Sn6–F10", "group": "F", "length_ang": 1.988, "bond_order": 0.49, "charge": -0.66, "hydrogen_bonds_accepted": 0, "angle_from_the_leaving_atom": 115}, {"atoms": "Sn6–O12", "group": "OH₂", "length_ang": 2.232, "bond_order": 0.31, "charge": -0.69, "hydrogen_bonds_accepted": 0, "angle_from_the_leaving_atom": 132}, {"atoms": "Sn6–O13", "group": "OH₂", "length_ang": 2.116, "bond_order": 0.43, "charge": -0.72, "hydrogen_bonds_accepted": 0, "angle_from_the_leaving_atom": 64}], "other_changing_bonds": [{"atoms": "O1–H26", "length_ang": 1.41, "bond_order": 0.26}, {"atoms": "O13–H26", "length_ang": 1.07, "bond_order": 0.58}]}, {"point": "the products' complex", "molecules": "SnH₁₀NO₅⁺ + SnH₄O₂F₄", "free_energy_at_25_C_kJ_per_mol": {"ωB97M-V": -244.4, "PBE0-D3(BJ)": -219.3, "r²SCAN-D4": -256.4, "LC-ωPBE-D3(BJ)": -240.6, "ωB97M-V in C-PCM": -254.2}, "energy_without_thermal_terms_by_ωB97M-V_kJ_per_mol": -339.1, "centre": "Sn6", "centre's_charge": 2.14, "centre's_neighbours": [{"atoms": "Sn6–N5", "group": "NH₃(Sn), which leaves", "length_ang": 6.416, "bond_order": 0, "charge": -0.78, "hydrogen_bonds_accepted": 0}, {"atoms": "Sn6–F7", "group": "F", "length_ang": 1.981, "bond_order": 0.5, "charge": -0.67, "hydrogen_bonds_accepted": 0}, {"atoms": "Sn6–F8", "group": "F", "length_ang": 1.981, "bond_order": 0.51, "charge": -0.66, "hydrogen_bonds_accepted": 0}, {"atoms": "Sn6–F9", "group": "F", "length_ang": 1.981, "bond_order": 0.51, "charge": -0.66, "hydrogen_bonds_accepted": 0}, {"atoms": "Sn6–F10", "group": "F", "length_ang": 2.02, "bond_order": 0.43, "charge": -0.62, "hydrogen_bonds_accepted": 1}, {"atoms": "Sn6–O12", "group": "OH₂", "length_ang": 2.116, "bond_order": 0.4, "charge": -0.73, "hydrogen_bonds_accepted": 0}, {"atoms": "Sn6–O13", "group": "OH₂", "length_ang": 2.118, "bond_order": 0.4, "charge": -0.73, "hydrogen_bonds_accepted": 0}], "imaginary_modes_counted_as_real_per_cm": ["44i"]}], "barrier": {"at_25_C_kJ_per_mol": {"ωB97M-V": 88.1, "PBE0-D3(BJ)": 98.1, "r²SCAN-D4": 90.3, "LC-ωPBE-D3(BJ)": 97.7, "ωB97M-V in C-PCM": 74.0}, "range_over_the_methods_kJ_per_mol": 24.1, "that_range_as_percent_of_ωB97M-V's_barrier": 27, "by_ωB97M-V_it_runs": "from intermediate 1 to saddle 2", "its_parts_by_ωB97M-V_kJ_per_mol": {"energy_in_a_vacuum": 39.3, "the_continuum": 60.0, "zero_point_energy": -9.6, "thermal_enthalpy": 2.3, "minus_T_times_entropy": -3.9}, "the_same_rise_by_the_structures'_B3LYP-D4_kJ_per_mol": 102.4}, "rates": [{"celsius": 25, "barrier_by_ωB97M-V_kJ_per_mol": 88.1, "log10_of_the_rate_per_second_with_1_mol_per_L_of_etchant_with_its_parts_together": {"ωB97M-V": -2.6, "PBE0-D3(BJ)": -4.4, "r²SCAN-D4": -3.0, "LC-ωPBE-D3(BJ)": -4.3, "ωB97M-V in C-PCM": -0.2}}, {"celsius": 80, "barrier_by_ωB97M-V_kJ_per_mol": 87.5, "log10_of_the_rate_per_second_with_1_mol_per_L_of_etchant_with_its_parts_together": {"ωB97M-V": -0.1, "PBE0-D3(BJ)": -1.6, "r²SCAN-D4": -0.4, "LC-ωPBE-D3(BJ)": -1.5, "ωB97M-V in C-PCM": 2.0}}], "net_reaction": {"about": "That bond's reaction with the neutral reagent, between separate molecules in the continuum with no explicit water, each at 1 mol/L but for water, which is pure. Against eight measured equilibria, ωB97M-V's net reactions are 28 kJ/mol (109%) too favourable for the four in which HF replaces a borate's OH, and 6 (47%) off on average for the rest. Against the NBS tables (Wagman et al., J. Phys. Chem. Ref. Data 11, Suppl. 2, 1982), ωB97M-V in SMD hydrates a lone HF 14 kJ/mol (43%) too weakly, and a water 4 kJ/mol (16%) too strongly, which by itself makes the side with HF too high.", "smiles": "F + [OH][Sn]([OH])([OH])[NH][Sn]([F])([F])[F] >> [F][Sn]([F])([F])[F] + [NH2][Sn]([OH])([OH])[OH]", "free_energy_at_25_C_kJ_per_mol": {"ωB97M-V": -6.5, "PBE0-D3(BJ)": -4.3, "r²SCAN-D4": -13.3, "LC-ωPBE-D3(BJ)": -5.1, "CCSD(T)": -1.8, "ωB97M-V in C-PCM": -3.3}, "energy_without_thermal_terms_by_ωB97M-V_kJ_per_mol": 4.7}, "starts_in_the_search": 11578, "series": ["MF₃–NHM(OH)₃, in which what changes is the element M", "SnF₃–NHSn(OH)₃ with each etchant"], "structures_ang": {"the separate cluster": ["O 1.483 -2.044 1.238", "Sn 0.034 -0.720 0.980", "O -0.537 -0.207 2.809", "O -1.478 -1.328 -0.150", "N 0.792 0.817 -0.112", "Sn 0.210 1.425 -1.902", "F 0.390 0.282 -3.469", "F 1.083 3.043 -2.533", "F -1.678 1.873 -1.998", "H 1.307 -2.628 1.995", "H -1.299 0.397 2.785", "H -2.107 -1.884 0.339", "H 1.798 0.973 0.018"], "the reactants' complex": ["O -0.536 -0.152 1.999", "Sn 0.130 -1.001 0.277", "O 0.885 -2.014 -1.559", "O 1.951 -0.107 0.350", "N -0.786 0.576 -0.894", "Sn -0.487 2.683 -0.525", "F -2.440 3.045 -0.651", "F -0.112 4.575 -0.075", "F -0.150 3.014 -2.455", "F -1.321 -3.559 -1.997", "O -1.392 -2.354 0.076", "O -0.673 2.346 1.598", "O 1.613 2.329 -0.238", "O 1.115 -2.701 1.289", "H 0.232 -2.610 -1.994", "H -1.462 2.738 2.011", "H 2.635 -0.555 -0.174", "H -0.530 0.417 -1.877", "H 1.859 1.354 0.017", "H -2.258 -1.987 0.318", "H -1.445 -3.071 -1.100", "H -1.803 0.426 -0.856", "H -0.635 1.346 1.870", "H 1.247 -1.431 -2.250", "H -0.028 -0.420 2.782", "H 2.042 2.923 0.402", "H 1.823 -2.477 1.920", "H 0.525 -3.334 1.737"], "saddle 1": ["O 1.188 1.926 -0.659", "Sn 0.708 0.594 0.950", "O 0.436 -0.881 2.327", "O 0.992 2.148 2.169", "N 0.580 -0.927 -0.582", "Sn -1.205 -1.810 -1.428", "F -0.910 -0.699 -3.050", "F -0.277 -3.544 -1.390", "F -2.696 -2.718 -2.373", "F -0.724 -2.942 1.733", "O 2.878 0.109 0.910", "O -2.441 -0.985 -0.097", "O -1.361 1.162 0.734", "O -0.354 1.941 -2.677", "H 1.360 2.841 -0.378", "H 0.183 -0.547 3.203", "H 1.261 1.853 3.054", "H 1.126 -1.716 -0.210", "H 3.457 0.801 0.542", "H -0.264 -2.093 2.002", "H 1.124 -0.589 -1.386", "H -1.195 2.387 -2.487", "H -3.377 -1.093 -0.336", "H 0.544 1.959 -1.471", "H -1.959 0.383 0.463", "H -1.736 1.572 1.533", "H -0.594 1.008 -2.870", "H 3.257 -0.139 1.773"], "intermediate 1": ["O 1.665 0.083 2.039", "Sn 0.990 0.984 0.142", "O -0.804 1.581 0.899", "O 2.034 2.645 0.465", "N 0.451 -1.036 -0.295", "Sn -1.145 -2.144 0.681", "F -2.552 -3.189 1.598", "F -0.056 -1.913 2.372", "F -2.188 -2.023 -1.036", "F -0.229 -3.831 0.164", "O 2.957 0.360 -0.707", "O -2.229 -0.421 1.350", "O 0.345 1.459 -1.856", "O -1.900 0.351 -2.423", "H 1.790 0.703 2.779", "H -1.723 0.478 1.199", "H 1.488 3.303 0.927", "H 0.275 -1.104 -1.306", "H -2.023 -0.511 -1.967", "H 3.614 1.078 -0.744", "H 2.956 -0.056 -1.589", "H 1.295 -1.601 -0.136", "H -0.707 2.175 1.661", "H -3.121 -0.333 0.972", "H 0.309 2.410 -2.060", "H -0.562 1.045 -2.121", "H 1.078 -0.653 2.359", "H -2.007 0.162 -3.368"], "saddle 2": ["O 1.504 1.490 -0.377", "Sn 0.628 0.908 1.396", "O 0.690 2.679 2.307", "O -1.462 1.303 0.816", "N 0.389 -0.996 0.717", "Sn -0.757 -1.184 -2.140", "F -0.127 -1.823 -3.922", "F -2.076 -0.707 -0.696", "F -0.364 -2.954 -1.370", "F -1.292 0.554 -2.943", "O 2.639 0.465 2.307", "O -2.653 -2.039 -2.948", "O 1.194 -0.382 -1.968", "O -0.215 0.344 3.434", "H 1.249 2.371 -0.695", "H -2.554 -2.816 -3.527", "H -1.803 0.603 0.193", "H 1.281 -1.499 0.736", "H -0.812 -0.424 3.461", "H 3.212 1.240 2.446", "H 3.183 -0.200 1.849", "H -0.264 -1.526 1.298", "H -3.329 -2.271 -2.286", "H 1.176 3.318 1.760", "H 1.553 -0.151 -2.844", "H 1.327 0.468 -1.331", "H -0.669 1.061 3.911", "H -1.647 2.171 0.417"], "the products' complex": ["O 0.284 0.790 -1.342", "Sn 0.810 -1.072 -0.731", "O 2.822 -0.586 -1.613", "O -1.070 -1.340 0.016", "N 0.336 -1.896 -2.706", "Sn -1.761 2.155 1.806", "F -3.735 2.270 1.675", "F -1.557 4.111 1.571", "F -1.799 2.250 3.784", "F 0.249 1.961 1.839", "O 1.557 -0.131 1.101", "O -1.728 1.826 -0.284", "O -1.896 0.044 1.919", "O 1.648 -2.818 -0.222", "H 1.016 1.428 -1.364", "H -2.021 2.574 -0.832", "H -1.262 -2.272 0.209", "H 0.528 -2.903 -2.750", "H 1.910 -2.845 0.712", "H 1.663 -0.723 1.867", "H 1.039 0.667 1.412", "H -0.656 -1.762 -2.934", "H -0.866 1.410 -0.724", "H 3.133 0.334 -1.538", "H -1.541 -0.341 2.739", "H 0.884 -1.445 -3.447", "H -1.529 -0.538 1.113", "H 3.543 -1.147 -1.274"]}, "run_times": ["search by a learned potential (OrbMol-v2) plus a model of solvation (28 atoms): 851 s on 32 vCPUs (AMD EPYC).", "convergence of saddles, with the descents to their ends, by B3LYP-D4 in C-PCM water, in PySCF, 3 runs (28 atoms): 758 to 1,186 s each on 16 vCPUs (AMD EPYC, Intel Xeon).", "relaxation of the lowest candidates by B3LYP-D4 in C-PCM water, in PySCF, 5 runs (28 atoms): 333 to 869 s each on 16 vCPUs (AMD EPYC, Intel Xeon).", "search by a learned potential (OrbMol-v2) plus a model of solvation, 5 runs (13 to 28 atoms): 133 to 821 s each on 16 vCPUs (AMD EPYC, Intel Xeon).", "vibrations by B3LYP-D4 in C-PCM water, in PySCF, 6 runs (28 atoms): 650 to 1,180 s each on 32 vCPUs (AMD EPYC, Intel Xeon).", "def2-TZVPD single points in PySCF, in four functionals in SMD water, and in ωB97M-V also in C-PCM and a vacuum, 8 runs (28 atoms): 588 to 1,177 s each on 8 vCPUs (AMD EPYC, Intel Xeon).", "relaxation of the lowest candidates by B3LYP-D4 in C-PCM water, in PySCF (13 atoms): 310 s on 8 vCPUs (AMD EPYC).", "vibrations by B3LYP-D4 in C-PCM water, in PySCF (13 atoms): 198 s on 16 vCPUs (Intel Xeon).", "relaxation of the lowest candidates by B3LYP-D4 in C-PCM water, in PySCF, 8 runs (2 to 15 atoms): 12 to 165 s each on 4 vCPUs (AMD EPYC, Intel Xeon).", "vibrations by B3LYP-D4 in C-PCM water, in PySCF, 4 runs (2 to 15 atoms): 7 to 311 s each on 4 vCPUs (AMD EPYC, Intel Xeon).", "search by a learned potential (OrbMol-v2) plus a model of solvation, 3 runs (2 to 10 atoms): 11 to 267 s each on 4 vCPUs (AMD EPYC).", "def2-TZVPD single points in PySCF, in four functionals in SMD water, and in ωB97M-V also in C-PCM and a vacuum, 5 runs (2 to 15 atoms): 11 to 374 s each on 4 vCPUs (AMD EPYC)."]}